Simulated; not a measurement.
{"formula": "Fe5Co2", "space_group": "C2/m", "property": "orbital make-up of the electronic states", "method": {"name": "r²SCAN, with Löwdin's projections of the states", "program": "our DFT code", "known_error": "In our tests on 61 crystals, our DFT code and VASP agreed within 0.05 eV on a centre and 1 point on a share nine times in ten, but another choice of orbitals often changes a share by 10 to 60% of itself, and typically moves a centre by 0.1 eV, or by 0.3 for an early metal's d and 0.7 for a metal's p."}, "notes": ["Our DFT code projects the states on free atoms' orbitals, made orthogonal by Löwdin's method, and our own script averages over energy, so counts and shares are approximate.", "A shell's centre is the mean energy of the middle 80% of its filled states, over all its element's atoms, and its marks are the means around their 10% and 90% points. Its count includes its share of the bonds, so a formally empty shell has one too.", "Energies are from the Fermi level, and states are counted down to −12 eV. A shell may have gaps between its marks, so its centre is a mean and needn't be a level. Weight in a distant band can pull a mark far out, and the centre too.", "Densities of states are of both spins, and are converged to about 5%, except beside narrow peaks and in dips. Those at the Fermi level are averaged over about 0.1 eV, so beside a steep edge they take in its tail.", "The rest of the states lies in shells that aren't named, such as most elements' outer s, or in no orbital, as between the atoms. Most metals' empty p shells aren't projected on, so their neighbours' counts and shares take in part of that weight.", "The remaining notes are on the crystal's structure and ground state.", "r²SCAN puts the magnetic metals Cr, Fe and Co too low in energy beside many of their compounds, so one that has been made can seem unstable, most of all where that element is among its competing phases.", "r²SCAN can give a metal moments that are too large, or that the real one lacks, and can choose the wrong order."], "values": {"filled_shells": {"Fe 3d": {"electrons_per_atom": 6.8, "centre_eV": -2.59, "lower_mark_eV": -4.7, "upper_mark_eV": -0.9}, "Co 3d": {"electrons_per_atom": 7.7, "centre_eV": -2.82, "lower_mark_eV": -4.8, "upper_mark_eV": -1.3}}, "states_at_the_fermi_level_per_eV_per_atom": 0.38, "mean_states_per_eV_per_atom_in_ranges_from_the_fermi_level": {"−1.5 to 0 eV": 1.07, "−0.3 to 0 eV": 0.42, "0 to 0.3 eV": 0.36, "0 to 1.5 eV": 0.64}, "shares_at_the_fermi_level_percent": {"Fe 3d": 62, "Co 3d": 18, "the rest": 21}, "states_at_the_fermi_level_per_eV_per_atom_of_its_element": {"Fe 3d": 0.33, "Co 3d": 0.23}}, "structure": {"cell": {"a": 8.995, "b": 2.836, "c": 6.362, "beta": 98.18}, "sites": [["Fe", "2a", 0, 0, 0], ["Fe", "4i", 0.143, 0, 0.4232], ["Fe", "4i", 0.425, 0, 0.2849], ["Co", "4i", 0.2862, 0, 0.8594]], "relaxed_in": "r²SCAN", "starting_structure": "a calculated one from the Alexandria database"}, "ground_state": {"method": "r²SCAN", "program": "our DFT code", "energy_above_hull_meV_per_atom": 29, "magnetic_order": "ferromagnetic"}, "notes_on_the_results": {"notes": ["Within 1.5 eV of the Fermi level the density of states, per eV and atom and averaged over about 0.1 eV, is highest (1.82) at −1.40 eV. Within 1.5 eV of the Fermi level it is lowest (0.35) at +0.10 eV.", "The remaining notes are on the crystal's structure and ground state.", "The crystal lies 29 meV per atom above another structure of this formula, one from Alexandria in space group R-3m."]}, "run_times": {"this_property": ["Our DFT code, r²SCAN single point with density of states (7 atoms, 1,014 k-points, 6,336-point k-mesh for the density of states, spin-polarised): 1.9 min on 16 vCPUs (AMD EPYC)."]}}